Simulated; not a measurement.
{"formula": "YCoRhGe2", "space_group": "I-4m2", "property": "magnetic moments under pressure", "method": {"name": "r²SCAN, from cells of slightly less and more volume with the shape and atoms relaxed, at 0 K", "program": "dft", "known_error": "In our tests of r²SCAN on three strongly magnetic metals, the net moment's fall with pressure was within 12% of the measured one in two of them, but three times too small in YFe₂, and in 29 crystals whose d ln m/d ln V was 1 or more, another meta-GGA found no magnetic order in half, and typically differed by a factor of two in the rest."}, "notes": ["The remaining notes are on the crystal's structure and ground state.", "r²SCAN puts the magnetic metals Cr, Fe and Co too low in energy beside many of their compounds, so one that has been made can seem unstable, most of all where that element is among its competing phases."], "caution": "The crystal's structure or ground state is in some doubt; see the notes after the results.", "values": {"log_moment_slope_with_log_volume": 2.66, "hydrostatic_bulk_modulus_GPa": 128}, "structure": {"cell": {"a": 4.105, "c": 9.977}, "sites": [["Y", "2a", 0, 0, 0], ["Co", "2c", 0, 0.5, 0.25], ["Rh", "2d", 0, 0.5, 0.75], ["Ge", "4e", 0, 0, 0.3729]], "relaxed_in": "r²SCAN", "starting_structure": "a calculated one from the Alexandria database"}, "ground_state": {"method": "r²SCAN", "program": "dft", "energy_above_hull_meV_per_atom": 20, "magnetic_order": "antiferromagnetic"}, "notes_on_the_results": {"notes": ["With 2% less and more volume (steps of 0.02 in ln V), and the shape and atoms relaxed, in the same magnetic order, the pressure changes by +2.67 and −2.45 GPa, which is a bulk modulus of 128 GPa. Each 1% of volume changes a by 0.37% and c by 0.25%.", "The integral of the spin density's size, which is 0.32 μB per atom, changes by −5.64% when squeezed and by +4.98% when stretched, so d ln m/d ln V is 2.66.", "The remaining notes are on the crystal's structure and ground state.", "Only some starts reach its moments, and DFT often gives such a metal moments that the real one lacks, so this one's may not be real."]}, "run_times": {"this_property": ["r²SCAN relaxation in a fixed cell, 8 runs (10 atoms, 576 k-points, spin-polarised): from 33 s (1 step) to 61 s (3 steps) on 16 vCPUs (AMD EPYC), summing to 6.2 min."]}}